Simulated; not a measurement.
{"guest": "S", "face": "ZrSi₂(021)", "about": "S on the face and between the atoms under it. That bears on whether it gathers at the face of a growing film of ZrSi2, or is buried in it. The face was cut from the crystal with a = 3.70, b = 14.79, c = 3.67 Å, with Si outermost.", "coverage": "1 S atom in the cell, or 1.6 on each nm²", "method": "Plane-wave PAW DFT in VASP 6.6.1, with its usual datasets at 450 eV. rev-vdW-DF2 made the structures, from the proposals of the learned potential PET-MAD. RPBE, BEEF-vdW and r²SCAN+rVV10 are single points on those, with all lengths scaled to each one's own lattice. The face is an ideal one, in a small cell with no other defect, and energies are electronic unless they say otherwise. The slab is Zr16Si32, 12.2 Å thick with its lowest 16 atoms held, in a cell of 0.61 nm² by 25.7 Å. Its k-mesh is 3×3 for structures and 4×5 shifted for energies, which are extrapolated from a Gaussian smearing of 0.2 eV, and have a dipole correction. The slab's runs have no spin, and each state was tested for a magnet from one start in rev-vdW-DF2. Against rev-vdW-DF2's, lengths are +0.7% in RPBE, +0.0% in BEEF-vdW, -0.2% in r²SCAN+rVV10. A depth is measured from the surface that a ball of radius 4 Å traces as it rolls over the film's nuclei. An atom is on the face where that is negative, shallow down to 2.58 Å, and deep from there to 5.16 Å.", "search": "PET-MAD relaxed 224 starts of the atom, on the face and under it, and found 17 minima that leave the other atoms on their sites. DFT relaxed the lowest few of each zone, and also started in up to three shallow holes where PET-MAD has no minimum. A zone's state is the lowest that ended there. Any structure in which whole planes of the film had slid was set aside, even if lower, since these values are for the unfaulted film. PET-MAD then tried 96 bands between near minima, and 48 pushes of the atom. A top is the highest saddle that DFT converged on the lowest route that was found between two states, and was followed down on both sides. A route may begin at any site on the face whose depth is less than −0.8 Å, since moves along the face are taken to be easier. A lower state or route may exist, and a hop this near the face needn't have the bulk's barrier. Last, as a test, each buried state with a film atom over 0.6 Å off its clean site was shaken at random, by about 0.08 Å an atom, and relaxed again. One such shake can miss an unstable state.", "known_errors": ["Our check against measurements, mostly quoted ones, had only lone atoms in pure metals, with no halogen and only two on a lattice site. It added the interstitials' zero-point energies. For the deepest H's energy against the enthalpy of solution in the bulk, in 14 cases (H), rev-vdW-DF2 was off by a mean 0.11 eV (24% of their mean size), and by 21% in the changes between them, which met our mark. The first figure is 42% in RPBE, 52% in BEEF-vdW and 23% in r²SCAN+rVV10. For the face's state against the deepest, beside the enthalpy of segregation, in 15 cases (C, S, Si and H), rev-vdW-DF2 was off by a mean 0.29 eV (23% of their mean size), and by 56% in the changes between them, which missed our mark. The first figure is 25% in RPBE, 25% in BEEF-vdW and 30% in r²SCAN+rVV10. Those on a lattice site were off by 0.70 eV (50%) and 0.75 eV (79%), against measurements that we had marked beforehand as weak.", "For the barriers against measured ones, most of which are of diffusion in the bulk and were set beside the inner hop's, in 15 cases (C, H, N and O), rev-vdW-DF2 was off by a mean 0.24 eV (18% of their mean size), and by 34% in the changes between them, which missed our mark. The first figure is 17% in RPBE, 19% in BEEF-vdW and 19% in r²SCAN+rVV10.", "In random samples, the differences between a case's states and tops moved by a mean 0.01 eV (1% of their mean size) and at most 0.10 eV, in 174 cases, with two more k-points each way in rev-vdW-DF2. Lone atoms' formation energies then moved by a mean 0.01 eV (1% of their mean size) and at most 0.14 eV, in 171 cases. The Bader charges' grid wasn't tested.", "Our DFT code, a second code with its own datasets, differed on the energies between states and tops by a mean 0.02 eV (1% of their mean size) and at most 0.14 eV, in 122 cases, and in r²SCAN+rVV10 by a mean 0.02 eV (1% of their mean size) and at most 0.15 eV, in 122 cases. It didn't repeat the formation energies.", "On lattice sites, a larger slab moved those differences in rev-vdW-DF2 by a mean 0.11 eV (13% of their mean size) and at most 0.53 eV, in 18 cases, and the formation energies by a mean 0.09 eV (5% of their mean size) and at most 0.59 eV, in 20 cases.", "Between the atoms, a larger slab moved those differences in rev-vdW-DF2 by a mean 0.08 eV (4% of their mean size) and at most 0.37 eV, in 9 cases, and the formation energies by a mean 0.05 eV (4% of their mean size) and at most 0.20 eV, in 9 cases.", "With three times the starts, on the same potential, 1 of 119 states and 1 of 15 tops were new or over 0.05 eV lower."], "states": {"on the face": {"formation_energy_eV": {"from": "H2S less H2, in the gas", "rev-vdW-DF2": -2.18, "RPBE": -1.65, "BEEF-vdW": -1.99, "r²SCAN+rVV10": -2.11, "range": "0.53 eV, 27% of their mean size", "signs": "agree"}, "in_rev-vdW-DF2": {"depth_Å": -1.88, "height_over_the_clean_face's_outermost_atoms_Å": 0.88, "nearest_neighbours_Å": {"Si": [2.15], "Zr": [2.64, 2.64]}, "bader_charge_e": -1.11, "largest_move_of_a_film_atom_Å": 0.31, "strain_energy_of_the_film_without_its_guests_on_the_structures_mesh_eV": 0.25, "wavenumbers_cm-1": "195 207 349", "it_and_its_neighbours_Å": "S 0.00 0.00 0.88; Si 1.95 0.44 0.09; Zr 0.30 -1.80 -1.03; Zr -0.49 1.75 -1.04"}}, "shallow": {"formation_energy_eV": {"from": "H2S less H2, in the gas", "rev-vdW-DF2": 2.3, "RPBE": 2.84, "BEEF-vdW": 2.61, "r²SCAN+rVV10": 2.52, "range": "0.54 eV, 21% of their mean size", "signs": "agree"}, "energy_over_that_on_the_face_eV": {"rev-vdW-DF2": 4.48, "RPBE": 4.49, "BEEF-vdW": 4.61, "r²SCAN+rVV10": 4.64, "range": "0.16 eV, 4% of their mean size", "signs": "agree"}, "in_rev-vdW-DF2": {"depth_Å": 2.11, "height_over_the_clean_face's_outermost_atoms_Å": -2.58, "nearest_neighbours_Å": {"Si": [2.1, 2.43, 2.44], "Zr": [2.37, 2.49]}, "bader_charge_e": -1.42, "largest_move_of_a_film_atom_Å": 0.9, "strain_energy_of_the_film_without_its_guests_on_the_structures_mesh_eV": 2.67, "wavenumbers_cm-1": "158 308 473", "it_and_its_neighbours_Å": "S 0.00 0.00 -2.58; Si -1.17 -0.25 -4.30; Zr -0.11 -0.02 -0.21; Si 1.94 -1.43 -2.21; Si 1.15 2.12 -2.22; Zr 1.68 0.38 -4.38"}}, "deep": {"formation_energy_eV": {"from": "H2S less H2, in the gas", "rev-vdW-DF2": 4.02, "RPBE": 4.58, "BEEF-vdW": 4.36, "r²SCAN+rVV10": 4.49, "range": "0.56 eV, 13% of their mean size", "signs": "agree"}, "energy_over_that_on_the_face_eV": {"rev-vdW-DF2": 6.2, "RPBE": 6.23, "BEEF-vdW": 6.35, "r²SCAN+rVV10": 6.6, "range": "0.40 eV, 6% of their mean size", "signs": "agree"}, "in_rev-vdW-DF2": {"depth_Å": 4.97, "height_over_the_clean_face's_outermost_atoms_Å": -5.83, "nearest_neighbours_Å": {"Si": [2.06], "Zr": [2.63, 2.63, 2.69, 2.69]}, "bader_charge_e": -1.57, "largest_move_of_a_film_atom_Å": 0.52, "strain_energy_of_the_film_without_its_guests_on_the_structures_mesh_eV": 1.93, "wavenumbers_cm-1": "204 225 393", "it_and_its_neighbours_Å": "S 0.00 0.00 -5.83; Si -1.82 -0.43 -6.71; Zr -0.95 -2.08 -4.54; Zr -1.76 1.47 -4.55; Zr 0.59 -1.73 -7.80; Zr -0.24 1.81 -7.81"}}}, "barriers": {"rates": "By transition-state theory for one atom, at kT/h over the highest in free energy of the top and the two states, with no tunnelling or count of equivalent paths. Only that atom vibrates, harmonically and as in rev-vdW-DF2, with modes under 50 cm⁻¹ raised to that. At a top it has the two modes across its own motion.", "°C": [200, 300, 400], "from the face to the shallow state": {"route": "PET-MAD's route has 4 saddles, of which DFT tried the highest 2. DFT tried the tops of 3 routes.", "inward": {"barrier_eV": {"rev-vdW-DF2": 4.72, "RPBE": 4.76, "BEEF-vdW": 4.85, "r²SCAN+rVV10": 4.96, "range": "0.24 eV, 5% of their mean size"}, "rev-vdW-DF2_zero_point_change_to_the_top_eV": -0.01, "rev-vdW-DF2_prefactor_at_300_°C_per_s": "3.9e+12", "log10_rate_constant_per_s": {"rev-vdW-DF2": [-37.7, -28.9, -22.7], "RPBE": [-38.0, -29.2, -23.0], "BEEF-vdW": [-39.0, -30.0, -23.6], "r²SCAN+rVV10": [-40.2, -31.0, -24.5], "range": [2.5, 2.1, 1.8]}}, "outward": {"barrier_eV": {"rev-vdW-DF2": 0.24, "RPBE": 0.27, "BEEF-vdW": 0.24, "r²SCAN+rVV10": 0.32, "range": "0.08 eV, 30% of their mean size"}, "rev-vdW-DF2_zero_point_change_to_the_top_eV": -0.02, "rev-vdW-DF2_prefactor_at_300_°C_per_s": "5.2e+12", "log10_rate_constant_per_s": {"rev-vdW-DF2": [10.3, 10.7, 11.1], "RPBE": [10.0, 10.5, 10.9], "BEEF-vdW": [10.3, 10.7, 11.1], "r²SCAN+rVV10": [9.4, 10.0, 10.5], "range": [0.9, 0.7, 0.6]}}, "top_in_rev-vdW-DF2": {"depth_Å": 1.45, "height_over_the_clean_face's_outermost_atoms_Å": -2.26, "nearest_neighbours_Å": {"Si": [2.17, 2.33, 2.33], "Zr": [2.45]}, "bader_charge_e": -1.37, "largest_move_of_a_film_atom_Å": 1.1, "strain_energy_of_the_film_without_its_guests_on_the_structures_mesh_eV": 3.02, "wavenumbers_cm-1": "241 386", "it_and_its_neighbours_Å": "S 0.00 0.00 -2.26; Si -0.95 0.47 -4.15; Si -1.41 -1.83 -1.93; Si 2.22 -0.71 -2.26; Zr 0.11 1.17 -0.11"}, "minima_on_its_two_sides_in_rev-vdW-DF2": {"outer": {"is": "shallow", "depth_Å": 0.83, "eV_against_the_top_on_the_structures_mesh": -0.26}, "inner": {"is": "shallow", "depth_Å": 2.11, "eV_against_the_top_on_the_structures_mesh": -0.25}}}, "from the shallow state to the deep state": {"route": "PET-MAD's route has 2 saddles, of which DFT tried the highest 1. DFT tried the tops of 3 routes.", "inward": {"no_single_barrier_or_rate": "On PET-MAD the route passes a minimum 0.9 eV under this state, at a depth of 3.0 Å, from which it has to climb 2.5 eV. If it is that deep, it would hold the atom, and the top's height wouldn't give the time that this way takes.", "top_over_this_state_eV": {"rev-vdW-DF2": 1.83, "RPBE": 1.82, "BEEF-vdW": 1.85, "r²SCAN+rVV10": 2.1, "range": "0.28 eV, 15% of their mean size"}}, "outward": {"no_single_barrier_or_rate": "On PET-MAD the route passes a minimum 2.4 eV under this state, at a depth of 3.0 Å, from which it has to climb 1.6 eV. If it is that deep, it would hold the atom, and the top's height wouldn't give the time that this way takes.", "top_over_this_state_eV": {"rev-vdW-DF2": 0.11, "RPBE": 0.08, "BEEF-vdW": 0.1, "r²SCAN+rVV10": 0.14, "range": "0.06 eV, 56% of their mean size"}}, "top_in_rev-vdW-DF2": {"depth_Å": 4.67, "height_over_the_clean_face's_outermost_atoms_Å": -5.57, "nearest_neighbours_Å": {"Si": [2.18, 2.25, 2.48, 2.58, 2.64], "Zr": [2.47, 2.66]}, "bader_charge_e": -1.5, "largest_move_of_a_film_atom_Å": 0.51, "strain_energy_of_the_film_without_its_guests_on_the_structures_mesh_eV": 1.84, "wavenumbers_cm-1": "198 288", "it_and_its_neighbours_Å": "S 0.00 0.00 -5.57; Si -1.88 0.02 -6.68; Si 1.65 -1.48 -5.15; Zr -1.27 -1.83 -4.50; Si 0.18 0.68 -3.20; Si 1.93 0.95 -7.00; Si 0.66 2.53 -5.21; Zr 0.36 -1.37 -7.82"}, "minima_on_its_two_sides_in_rev-vdW-DF2": {"outer": {"is": "with one of the film's atoms moved by over 1.5 Å", "depth_Å": 4.17, "eV_against_the_top_on_the_structures_mesh": -1.7}, "inner": {"is": "deep", "depth_Å": 4.97, "eV_against_the_top_on_the_structures_mesh": -0.12}}}}, "doubts": ["Some of these results are doubtful; see the notes after them."], "notes_on_the_results": {"doubts": ["The shallow state isn't the lowest that was found. A structure with one of the film's atoms moved by over 1.5 Å lies 2.00 eV lower, in rev-vdW-DF2 on the structures' mesh, and such structures weren't sought for themselves.", "The deep state isn't the lowest that was found. A structure with one of the film's atoms moved by over 1.5 Å lies 2.48 eV lower, in rev-vdW-DF2 on the structures' mesh, and such structures weren't sought for themselves.", "The top before the deep state isn't on PET-MAD's lowest route, which gave none in DFT, so it may be too high. The search hadn't ended after 170 DFT calculations."]}, "run_times": ["rev-vdW-DF2 single points on a crystal at several volumes in VASP (6 atoms): 877 s on 16 vCPUs (AMD EPYC).", "RPBE single points on a crystal at several volumes in VASP (6 atoms): 248 s on 16 vCPUs (Intel Xeon).", "BEEF-vdW single points on a crystal at several volumes in VASP (6 atoms): 932 s on 16 vCPUs (Intel Xeon).", "r²SCAN+rVV10 single points on a crystal at several volumes in VASP (6 atoms): 2,069 s on 16 vCPUs (AMD EPYC).", "a search with the learned potential PET-MAD, 6 runs (48 to 49 atoms): 14 to 5,943 s each on 16 vCPUs (AMD EPYC, Intel Xeon).", "rev-vdW-DF2 relaxation of a slab in VASP, with the learned potential PET-MAD choosing the steps, 19 runs (48 to 49 atoms): 340 to 4,391 s each on 16 vCPUs (AMD EPYC, Intel Xeon).", "rev-vdW-DF2 single point on a slab in VASP, with Bader's charges by critic2, 6 runs (48 to 49 atoms): 366 to 915 s each on 16 vCPUs (AMD EPYC, Intel Xeon).", "RPBE, BEEF-vdW and r²SCAN+rVV10 single points on a slab in VASP, 6 runs (48 to 49 atoms): 1,363 to 2,160 s each on 16 vCPUs (AMD EPYC, Intel Xeon).", "rev-vdW-DF2 test for spin in VASP (48 atoms): 939 s on 16 vCPUs (AMD EPYC).", "rev-vdW-DF2 test for spin, force constants of a guest, and single point without it in VASP, 5 runs (49 atoms): 1,751 to 3,801 s each on 16 vCPUs (AMD EPYC, Intel Xeon).", "rev-vdW-DF2 search for a saddle in VASP, with the learned potential PET-MAD choosing the steps, 9 runs (49 atoms): 780 to 2,013 s each on 16 vCPUs (AMD EPYC, Intel Xeon).", "rev-vdW-DF2 relaxations from a saddle's two sides in VASP, with the learned potential PET-MAD choosing the steps, 3 runs (49 atoms): 1,158 to 2,382 s each on 16 vCPUs (AMD EPYC, Intel Xeon).", "rev-vdW-DF2 band between two minima in VASP, with the learned potential PET-MAD choosing the steps, 2 runs (49 atoms): 12,840 to 14,075 s each on 32 vCPUs (AMD EPYC).", "rev-vdW-DF2 relaxation of a molecule, and its single points in four functionals, in VASP, 2 runs (2 to 3 atoms): 132 to 206 s each on 16 vCPUs (AMD EPYC)."]}